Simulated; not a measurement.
{"formula": "Ag6W3O8(TeO3)4", "space_group": "C2/c", "property": "point defect", "of": {"defect": "F on O's site", "site": ["O", "8f", 0.0828, 0.1156, 0.9465]}, "method": {"name": "HSE06 supercell at one k-point, with the atoms held where r²SCAN left them after a search in PBEsol, and corrected for its size", "program": "VASP 6.6.1, with our DFT code for the band gap and the permittivities, and pydefect 0.10.1 for the correction"}, "notes": ["Only the nearest neighbours are listed, so longer bonds may be left out.", "In such a compound of W, HSE06's gap may be too wide as well as too narrow, and the levels' depths err with it.", "The remaining notes are on the crystal's structure and ground state.", "r²SCAN puts Cu's and Ag's filled d levels too high, so such a compound's gap is typically 0.8 to 1.5 eV too narrow, and can close.", "With spin–orbit coupling a gap in r²SCAN is usually too narrow, so it needn't be nearer the real one than the gap without."], "caution": "The crystal's structure or ground state is in some doubt; see the notes after the results.", "values": {"host_band_gap_eV": 3.89, "stable_charges": [1, -1], "transition_levels": [{"charges": "+1/-1", "above_valence_band_eV": 2.66, "below_conduction_band_eV": 1.23}]}, "structure": {"cell": {"a": 29.822, "b": 6.733, "c": 9.532, "beta": 91.77}, "sites": [["Ag", "8f", 0.0289, 0.1014, 0.4054], ["Ag", "8f", 0.1062, 0.15, 0.7025], ["Ag", "8f", 0.1846, 0.1819, 0.9814], ["W", "4e", 0, 0.5645, 0.25], ["W", "8f", 0.1648, 0.3074, 0.344], ["Te", "8f", 0.08, 0.3584, 0.037], ["Te", "8f", 0.2293, 0.3687, 0.6455], ["O", "8f", 0.0296, 0.3053, 0.1482], ["O", "8f", 0.0329, 0.2726, 0.6518], ["O", "8f", 0.0463, 0.4968, 0.8893], ["O", "8f", 0.0828, 0.1156, 0.9465], ["O", "8f", 0.1248, 0.1861, 0.2304], ["O", "8f", 0.1473, 0.4392, 0.8369], ["O", "8f", 0.1499, 0.2374, 0.5163], ["O", "8f", 0.2075, 0.367, 0.1743], ["O", "8f", 0.2091, 0.0567, 0.336], ["O", "8f", 0.2278, 0.4119, 0.4474]], "relaxed_in": "r²SCAN", "starting_structure": "a measured one from the Crystallography Open Database"}, "ground_state": {"method": "r²SCAN", "program": "our DFT code", "energy_above_hull_meV_per_atom": 10, "magnetic_order": "none"}, "notes_on_the_results": {"notes": ["Charges from +1 to −1 were calculated, in a supercell of 132 atoms whose images lie 11.7 Å apart. There, at one mean-value k-point, away from Γ, VASP relaxed 14 defect structures with PBEsol, and then, with r²SCAN, the best at each charge that the defect held. A relaxation stops, often at its first step in the second functional, once it is predicted to gain under 4 meV more in the first or 8 meV in the second, and that gain is counted. One that runs out of steps may have up to 50 meV left. The size correction (after Kumagai and Oba) uses a static permittivity of 17 to 28 by axis. Of three sites it is on the one that is lowest at a charge of +1, by 0.22 and 0.61 eV in PBEsol. Its other charges were started only there, and on another site its levels may differ. Of the ten sites that O has, only three were calculated.", "VASP then ran HSE06 on three of the defect's structures and on the perfect cell, with the atoms held. Those are the states that were stable in r²SCAN or might become so, and the hybrid hasn't tested any other charge. The valence-band top is the perfect cell's highest level, moved by r²SCAN's step from its k-point to the true top, and the gap of 3.9 eV is HSE06's by our DFT code. These values leave out spin–orbit coupling, which narrows the ground state's gap by 0.11 eV.", "As the Fermi level rises through the gap, the defect's charge goes from +1 to −1. (+1/−1) lies 2.66 eV above the valence-band top and 1.23 eV below the conduction-band bottom. It takes more than one electron at once (negative U), and there the charge 0 lies 0.36 eV higher.", "Counting from the valence-band top, the study from r²SCAN's energies, in the same gap, has (+1/−1) at 2.57 eV.", "At a charge of +1, it has 1 Te at 2.00 Å and 1 Ag at 2.35 Å, where O had 1 Te at 1.85 Å and 1 Ag at 2.20 Å. At a charge of −1, it has 3 Ag at 2.10 to 2.55 Å, where O had 1 Te at 1.85 Å and 2 Ag at 2.20 to 2.46 Å (of which 1 Te is now 2.87 Å away), and lies 0.5 Å off the site, and one Ag atom has moved 1.0 Å towards the defect's site.", "The remaining notes are on the crystal's structure and ground state.", "The ground state's band edges weren't searched for again with spin–orbit coupling, so its gap with that may be too wide."], "on_the_method": {"known_error": "Twenty donors' levels were 0.13 eV from measured ones on average, but the eight deeper than 0.1 eV were 0.3 off and the worst 1.2."}}, "run_times": {"this_property": ["Our DFT code, r²SCAN single point (66 atoms, 15 k-points): 19 s on 16 vCPUs (AMD EPYC).", "Our DFT code, HSE06 single point with band energies (66 atoms, 6 k-points, bands at 5 k-points): 8.6 min on 32 vCPUs (AMD EPYC).", "Our DFT code, r²SCAN single point with band energies (66 atoms, 25 k-points, bands at 4 k-points): 22 s on 16 vCPUs (AMD EPYC).", "Our DFT code, r²SCAN DFPT Γ-point phonons, permittivity and Born charges with their ground state (66 atoms, 25 k-points, further k-points of its own for the field's response): 34 min on 16 vCPUs (AMD EPYC).", "pydefect, finite-size charge corrections, 15 runs: 2 to 4 s each on 4 vCPUs, summing to 38 s.", "Its runs, timed or not, include those on the perfect crystal, and the semilocal search for the defect's structures."]}}